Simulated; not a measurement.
{"material": "amorphous SiO₂/largely crystalline HfO₂ with an oxide layer of Mo, at 3.6×10¹⁴ cations/cm²", "family": "thinner and thicker dipole layers between amorphous silica and largely crystalline hafnia", "design": {"dopant": "Mo", "codopant": null, "share": 50, "cations": 4}, "added_cations_1e14_per_cm2": {"Mo": 3.63}, "method": "Learned potentials made this structure. NEP89 quenched the two films, and PET-MAD relaxed them, and then, with every mass set to 25 u, melted the middle of the stack at 5000 K, held it at 3200 K for 4.5 ps, cooled it to 1400 K in 9 ps and then to 100 K, and relaxed it. r²SCAN at 500 eV (PAW, Γ point, dipole correction) then relaxed it for up to 12 steps, towards 0.12 eV/Å. Atoms tagged 0 stayed where the potentials put them, and those tagged 2 moved as one body. The undoped stacks' and crystalline oxides' values were calculated beforehand in the DFT code, with the same PAW files. A threshold shift is the vacuum step of a blank, which is the same stack with a layer of HfO₂, less this stack's. The blank's layer has as many cations as this one. What HSE06 adds to the blank is taken from a blank with eight. No cell was tested for whether bonds still join the silica to the hafnia.", "check_against_measurements": "At this dose the method failed its check. With La, Al and Y, mean shifts from the blank were 0.165 V off, where predicting no shift gives 0.166, though the three came out in the measured order. From the stack with no layer, which wasn't the check's zero, they were 0.05 V off. The measured values were interpolated or scaled from other doses, and the other elements and quantities are unchecked at this one. No measured shift was compared for Mo.", "limits": "There is no silicon channel, gate metal or fixed charge, and the layer was put at the interface by hand. The potentials have no explicit long-range electrostatics. PET-MAD's energies favour large dipoles more than r²SCAN's do, so it probably exaggerates differences between layers. The slab's free faces can set its gap. The melt's height is fixed by an assumed volume for each oxide, which the added thickness mostly repeats.", "note": "This is one small glass. Its step scatters from glass to glass by 0.6 to 1.2 V, depending on the layer, so only the mean of many is a prediction. A state's shares are as the DFT code divides it among the atoms, and another division would give other shares.", "zero_of_the_shifts": "The blank only adds HfO₂ to HfO₂, which should shift nothing, yet its vacuum step lies 0.21 ± 0.05 V from that of the stack with no layer, for an unknown cause. So the zero of these shifts is unsure by about that much, and those from the blank were mostly more negative than the measured ones. This layer's mean shift is negative from the blank and positive from the stack with no layer, so the calculation doesn't show which way it moves a threshold.", "r2SCAN": {"vacuum_step_hafnia_less_silica_eV": 0.972, "slab_gap_eV": 0.926, "highest_filled_state_shares": {"O": 0.95, "Si": 0.0, "Hf": 0.05, "Mo": 0.0}, "lowest_empty_state_shares": {"O": 0.37, "Si": 0.0, "Hf": 0.03, "Mo": 0.59}, "threshold_shift_V": -2.61, "largest_force_left_eV_per_angstrom": 0.096, "dopants": {"Mo": {"effective_coordination_number": 4.34, "oxygen_bond_angstrom": 1.819, "share_of_its_oxygens_on_Si": 0.17, "share_of_its_oxygens_on_Hf": 0.61}}, "Si_O_Si_bridges": 45, "oxygens_on_one_Si": 5, "O_O_bonds": 0}, "HSE06_on_that_structure": {"vacuum_step_hafnia_less_silica_eV": 0.99, "slab_gap_eV": 1.853}, "structure_from_the_learned_potentials": {"cell_angstrom": [10.5, 10.5, 29.0], "elements": "O O Si O Si O Si O O O O Si O Si O O Si O O O O O O Si O O O O Si O O O Si Si Si O O Si O O Si O Si O O Si Si O O Si O Si Si O Si Si O O O O O O O O O O O Si O O Si Si O O Hf Hf O O O Hf Hf O O O O Hf Hf O Hf O Hf Hf O O O O O O O Hf Hf O O O O O O O O O Hf Hf O O O Hf Hf O O Hf O Hf O O O O Hf O Hf Hf O Hf Hf O O O O O Hf O Hf O O O O Mo O O O O Mo Mo O O O O O O Mo O", "tags": "0000110011101101010100000011000010000101101100111010111101000110010010101112212211121221222121112122111121111221121212222122211122211222121212211111111111111111", "positions_angstrom": [[2.664, 7.051, 7.638], [5.564, 3.476, 8.11], [6.219, 0.589, 7.14], [2.446, 10.055, 9.05], [3.692, 2.559, 11.951], [7.829, 2.812, 12.532], [6.163, 3.412, 6.609], [1.375, 8.033, 5.605], [8.48, 10.483, 10.235], [6.659, 6.829, 10.131], [1.318, 8.663, 13.581], [8.824, 4.387, 7.427], [5.471, 8.106, 12.026], [9.291, 2.511, 13.245], [7.292, 1.156, 8.252], [0.241, 6.603, 12.365], [5.41, 6.345, 6.116], [4.151, 7.382, 9.842], [6.736, 7.254, 5.806], [9.451, 8.889, 12.013], [0.376, 8.959, 7.857], [8.032, 5.595, 8.107], [9.531, 3.603, 8.667], [0.558, 3.048, 8.69], [3.46, 4.846, 8.688], [6.916, 9.828, 6.405], [2.789, 3.562, 12.841], [6.396, 1.526, 10.609], [0.179, 8.973, 6.258], [4.008, 6.889, 5.422], [3.392, 2.081, 8.71], [5.607, 4.732, 5.792], [1.447, 3.728, 13.779], [7.649, 8.38, 6.597], [3.836, 6.4, 8.565], [9.908, 4.815, 6.287], [5.872, 1.86, 6.143], [8.883, 10.374, 11.791], [5.21, 6.528, 7.714], [0.931, 8.145, 10.297], [0.977, 1.384, 11.1], [7.77, 8.082, 8.208], [5.571, 8.0, 10.403], [9.214, 6.881, 10.178], [9.162, 8.438, 5.96], [3.307, 0.58, 8.087], [7.954, 6.808, 9.171], [0.467, 0.106, 10.275], [2.504, 1.363, 11.671], [0.934, 4.253, 6.181], [10.487, 3.573, 12.963], [4.21, 3.451, 8.973], [7.01, 0.352, 9.689], [7.524, 0.318, 12.622], [1.013, 9.401, 9.289], [6.643, 1.709, 12.199], [0.987, 2.714, 5.56], [4.256, 3.331, 10.625], [1.383, 4.032, 7.711], [1.86, 5.415, 5.548], [4.829, 0.07, 7.836], [0.892, 2.768, 10.251], [10.01, 1.195, 12.194], [2.594, 0.757, 6.632], [7.766, 3.491, 6.628], [9.968, 5.573, 17.338], [0.278, 0.039, 5.752], [2.464, 6.873, 6.018], [6.081, 9.481, 9.879], [0.528, 1.597, 7.941], [10.204, 7.619, 11.228], [1.073, 1.298, 6.411], [1.578, 5.226, 14.4], [2.028, 8.629, 17.77], [0.714, 7.035, 18.188], [2.414, 8.774, 23.158], [0.943, 8.777, 21.764], [9.806, 7.351, 14.934], [8.914, 8.785, 21.557], [2.415, 1.772, 23.157], [9.0, 8.968, 19.34], [5.073, 10.45, 19.941], [4.811, 6.973, 19.792], [1.268, 0.025, 23.578], [7.776, 4.776, 15.623], [2.414, 5.27, 23.155], [10.331, 3.523, 22.042], [3.136, 0.267, 15.969], [7.668, 5.275, 23.142], [3.712, 7.022, 23.528], [5.077, 7.024, 22.052], [4.061, 1.77, 19.424], [3.711, 0.023, 23.533], [0.156, 3.307, 19.933], [10.227, 0.0, 19.897], [7.166, 5.342, 18.446], [8.914, 1.774, 21.56], [2.175, 7.255, 15.553], [0.946, 5.272, 21.759], [5.075, 0.024, 22.054], [3.48, 5.397, 19.438], [9.685, 8.409, 17.516], [2.502, 0.272, 19.598], [0.527, 1.382, 17.286], [3.66, 8.778, 21.572], [4.564, 3.635, 19.939], [10.111, 7.32, 19.82], [7.676, 7.052, 16.761], [4.19, 8.887, 14.236], [6.19, 8.775, 21.758], [5.078, 3.523, 22.051], [2.481, 2.046, 16.392], [7.053, 8.497, 18.981], [6.192, 1.772, 21.765], [2.514, 2.558, 18.396], [10.333, 7.024, 22.04], [3.365, 8.854, 16.253], [8.965, 7.027, 23.51], [6.522, 0.022, 23.576], [7.667, 8.775, 23.143], [8.918, 5.276, 21.557], [3.235, 8.874, 19.519], [1.267, 3.524, 23.578], [8.963, 0.027, 23.52], [3.664, 1.771, 21.571], [3.569, 3.604, 15.842], [9.211, 1.244, 16.598], [7.149, 7.872, 14.265], [7.669, 1.773, 23.148], [10.329, 0.027, 22.045], [3.712, 3.52, 23.527], [6.208, 10.311, 18.206], [0.829, 1.643, 19.347], [6.192, 5.275, 21.757], [6.523, 3.528, 23.573], [1.27, 7.021, 23.573], [2.234, 7.07, 19.726], [8.962, 3.526, 23.513], [3.384, 5.508, 16.136], [3.664, 5.27, 21.571], [5.948, 6.967, 17.985], [0.946, 1.775, 21.763], [6.524, 7.026, 23.571], [8.166, 0.291, 18.088], [5.092, 1.997, 12.702], [5.336, 7.633, 13.823], [4.85, 7.198, 16.043], [2.141, 5.516, 17.726], [4.593, 8.899, 17.911], [9.183, 9.944, 15.473], [8.162, 8.484, 15.781], [8.365, 4.762, 17.216], [8.63, 2.98, 17.451], [5.17, 1.437, 17.809], [4.626, 5.408, 17.766], [1.328, 2.544, 14.848], [4.639, 6.07, 13.769], [6.749, 9.435, 16.318], [0.842, 7.141, 14.138], [9.054, 2.017, 14.721]]}, "structure_after_r2SCAN": {"cell_angstrom": [10.5, 10.5, 29.0], "elements": "O O Si O Si O Si O O O O Si O Si O O Si O O O O O O Si O O O O Si O O O Si Si Si O O Si O O Si O Si O O Si Si O O Si O Si Si O Si Si O O O O O O O O O O O Si O O Si Si O O Hf Hf O O O Hf Hf O O O O Hf Hf O Hf O Hf Hf O O O O O O O Hf Hf O O O O O O O O O Hf Hf O O O Hf Hf O O Hf O Hf O O O O Hf O Hf Hf O Hf Hf O O O O O Hf O Hf O O O O Mo O O O O Mo Mo O O O O O O Mo O", "tags": "0000110011101101010100000011000010000101101100111010111101000110010010101112212211121221222121112122111121111221121212222122211122211222121212211111111111111111", "positions_angstrom": [[2.664, 7.051, 7.638], [5.564, 3.476, 8.11], [6.219, 0.589, 7.14], [2.446, 10.055, 9.05], [3.72, 2.628, 11.954], [7.866, 2.919, 12.363], [6.163, 3.412, 6.609], [1.375, 8.033, 5.605], [8.492, 10.549, 10.241], [6.623, 6.796, 10.092], [1.679, 8.727, 13.174], [8.824, 4.387, 7.427], [5.521, 8.089, 12.023], [9.313, 2.708, 13.138], [7.292, 1.156, 8.252], [0.23, 6.689, 12.363], [5.41, 6.345, 6.116], [4.145, 7.392, 9.831], [6.736, 7.254, 5.806], [9.47, 8.986, 12.014], [0.376, 8.959, 7.857], [8.032, 5.595, 8.107], [9.531, 3.603, 8.667], [0.558, 3.048, 8.69], [3.46, 4.846, 8.688], [6.916, 9.828, 6.405], [2.824, 3.684, 12.773], [6.355, 1.512, 10.597], [0.179, 8.973, 6.258], [4.008, 6.889, 5.422], [3.392, 2.081, 8.71], [5.607, 4.732, 5.792], [1.48, 3.951, 13.682], [7.649, 8.38, 6.597], [3.836, 6.4, 8.565], [9.908, 4.815, 6.287], [5.872, 1.86, 6.143], [8.907, 10.471, 11.799], [5.21, 6.528, 7.714], [0.894, 8.177, 10.281], [1.006, 1.43, 11.119], [7.77, 8.082, 8.208], [5.57, 7.99, 10.423], [9.177, 6.936, 10.2], [9.162, 8.438, 5.96], [3.307, 0.58, 8.087], [7.94, 6.809, 9.179], [0.492, 0.157, 10.283], [2.529, 1.428, 11.696], [0.934, 4.253, 6.181], [10.555, 3.705, 12.823], [4.21, 3.451, 8.973], [7.007, 0.346, 9.696], [7.56, 0.436, 12.63], [1.001, 9.434, 9.297], [6.665, 1.795, 12.165], [0.987, 2.714, 5.56], [4.284, 3.359, 10.607], [1.383, 4.032, 7.711], [1.86, 5.415, 5.548], [4.829, 0.07, 7.836], [0.93, 2.792, 10.233], [10.041, 1.291, 12.178], [2.594, 0.757, 6.632], [7.766, 3.491, 6.628], [10.305, 6.018, 17.16], [0.278, 0.039, 5.752], [2.464, 6.873, 6.018], [6.104, 9.464, 9.864], [0.528, 1.597, 7.941], [10.175, 7.683, 11.243], [1.073, 1.298, 6.411], [1.637, 5.478, 14.192], [2.279, 9.023, 17.606], [1.087, 7.405, 18.063], [2.736, 9.225, 23.011], [1.265, 9.228, 21.617], [10.09, 7.804, 14.789], [9.236, 9.236, 21.41], [2.738, 2.223, 23.01], [9.291, 9.415, 19.262], [5.422, 10.899, 19.793], [5.117, 7.41, 19.633], [1.59, 0.476, 23.431], [8.079, 5.16, 15.512], [2.737, 5.721, 23.008], [10.653, 3.974, 21.895], [3.341, 0.65, 15.826], [7.99, 5.727, 22.995], [4.035, 7.474, 23.38], [5.4, 7.476, 21.905], [4.393, 2.202, 19.276], [4.033, 0.474, 23.386], [0.489, 3.785, 19.781], [10.533, 0.433, 19.75], [7.496, 5.73, 18.352], [9.236, 2.226, 21.413], [2.453, 7.547, 15.383], [1.268, 5.724, 21.612], [5.397, 0.475, 21.907], [3.82, 5.811, 19.304], [9.873, 8.857, 17.312], [2.838, 0.686, 19.461], [0.799, 1.751, 17.23], [3.982, 9.229, 21.425], [4.889, 4.068, 19.779], [10.422, 7.787, 19.63], [7.975, 7.411, 16.638], [4.537, 9.26, 14.171], [6.512, 9.227, 21.611], [5.401, 3.975, 21.904], [2.674, 2.413, 16.304], [7.359, 8.919, 18.841], [6.514, 2.224, 21.618], [2.82, 2.967, 18.274], [10.655, 7.476, 21.893], [3.629, 9.252, 16.108], [9.287, 7.479, 23.363], [6.844, 0.474, 23.429], [7.989, 9.227, 22.996], [9.24, 5.728, 21.41], [3.537, 9.302, 19.389], [1.59, 3.976, 23.431], [9.285, 0.478, 23.373], [3.986, 2.222, 21.424], [3.738, 3.954, 15.683], [9.496, 1.663, 16.504], [7.334, 8.136, 14.224], [7.991, 2.224, 23.0], [10.652, 0.478, 21.898], [4.034, 3.971, 23.38], [6.493, 10.731, 18.052], [1.14, 2.097, 19.267], [6.514, 5.727, 21.61], [6.845, 3.979, 23.426], [1.592, 7.473, 23.426], [2.543, 7.491, 19.594], [9.284, 3.977, 23.366], [3.774, 5.854, 15.996], [3.986, 5.722, 21.424], [6.299, 7.36, 17.875], [1.268, 2.227, 21.616], [6.846, 7.478, 23.424], [8.458, 0.746, 17.984], [5.13, 2.102, 12.698], [5.589, 7.866, 13.902], [5.176, 7.665, 15.989], [2.488, 5.912, 17.609], [4.859, 9.379, 17.752], [9.568, 10.38, 15.328], [8.612, 8.905, 15.792], [8.696, 5.203, 17.096], [9.018, 3.44, 17.345], [5.47, 1.852, 17.638], [4.977, 5.782, 17.608], [1.355, 2.876, 14.856], [4.832, 6.268, 14.005], [7.149, 9.846, 16.177], [1.095, 7.367, 13.996], [9.036, 2.351, 14.635]]}, "run_times": ["melt and quench of 2 cells with the learned potential PET-MAD, 64 runs (160 atoms): 2,015 to 5,347 s each on 4 vCPUs (AMD EPYC, Intel Xeon).", "r²SCAN relaxation, 128 runs (160 atoms): 120 to 696 s each on 16 vCPUs (AMD EPYC, Intel Xeon).", "HSE06 single point, 4 runs (160 atoms): 704 to 788 s each on 16 vCPUs (AMD EPYC, Intel Xeon)."]}